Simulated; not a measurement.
{"formula": "C5H3ClCuN2O2", "space_group": "Pbcm", "property": "Bader charges", "method": {"name": "r²SCAN+rVV10, with Bader's analysis of the density", "program": "our DFT code", "known_error": "In our tests on over 100 crystals, our DFT code's and VASP's mean charges of an element differed by 0.01 e in the median, and by about 0.3 e at most, in perchlorates, where our DFT code's match a calculation with all the electrons."}, "notes": ["Sites are numbered by element in the order of the structure's list, and are given only where an element's atoms differ by 0.05 e or more.", "A Bader charge is not an oxidation state: in a salt it's usually smaller, and in an alloy it also counts how the atoms share the space.", "Our own script averages the atoms' charges, and gives any maximum of the density on a bond between two like atoms of a non-metal or metalloid to those atoms.", "The remaining notes are on the crystal's structure and ground state.", "r²SCAN binds monovalent Cu in oxides too weakly against divalent Cu and the metal, by about 0.1 eV for each Cu atom in our test against measurement. So it makes Cu₂O unstable against CuO and Cu, though the real one is stable. r²SCAN binds monovalent Cu in halides too weakly against divalent Cu and the metal, by 0.3 to 0.5 eV for each Cu atom in our tests against measurement. So it makes the real CuCl, CuBr and CuI unstable, and halides with less Cu too stable.", "Without a U, the gap in r²SCAN+rVV10 of a compound with moments on an open d shell can be several times too narrow.", "r²SCAN+rVV10 can choose the wrong magnetic order, or give one to a crystal that really has none."], "values": {"mean_charges_e": {"Cu": 1.18, "C": 0.83, "O": -1.21, "N": -1.32, "H": 0.15, "Cl": -0.73}, "charges_of_unlike_sites_e": {"C1": 1.19, "C2": 1.79, "C3": 0.06, "C4": 0.56}, "mean_basin_volumes_Å3": {"Cu": 9.6, "C": 8.4, "O": 15.8, "N": 12.5, "H": 5.7, "Cl": 31.9}}, "structure": {"cell": {"a": 6.418, "b": 9.335, "c": 10.562}, "sites": [["Cu", "4a", 0, 0, 0], ["C", "4d", 0.0931, 0.029, 0.25], ["C", "4d", 0.1173, 0.4588, 0.25], ["C", "4d", 0.4676, 0.1525, 0.25], ["C", "8e", 0.3682, 0.1188, 0.1376], ["O", "8e", 0.196, 0.0669, 0.6436], ["N", "8e", 0.1802, 0.0573, 0.139], ["H", "4d", 0.381, 0.7033, 0.25], ["H", "8e", 0.4389, 0.1395, 0.0462], ["Cl", "4c", 0.8166, 0.25, 0]], "relaxed_in": "r²SCAN+rVV10", "starting_structure": "a measured one from the Crystallography Open Database"}, "ground_state": {"method": "r²SCAN+rVV10", "program": "our DFT code", "energy_above_hull_meV_per_atom": 200, "magnetic_order": "antiferromagnetic"}, "run_times": {"this_property": ["Our DFT code, r²SCAN+rVV10 single point with Bader charges (56 atoms, 60 k-points, spin-polarised): 1.9 min on 16 vCPUs (AMD EPYC)."]}}